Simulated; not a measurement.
{"reaction": "Pd(PMe3)2 → Pd(PMe3) + PMe3", "what": "Loss of PMe3 from bis(trimethylphosphine)palladium as a neutral molecule, in the gas", "ligands": {"PMe3": "trimethylphosphine"}, "about": "Each species is calculated as one uncharged molecule in vacuum, in its lowest form found, whatever its form in a real solid, liquid or vapour. Molecules are chosen to fill series, and some have never been made.", "series": ["Loss of PMe3 from M(PMe3)2 as a neutral molecule, in the gas", "Loss of L from PdL2 as a neutral molecule, in the gas", "Loss of PMe3 from Pd(PMe3)ₙ as a neutral molecule, in the gas"], "method": {"program": "The DFT code, in Gaussian basis sets, with all electrons and scalar relativity (X2C).", "structures": "Shapes, conformers and spins were searched with the learned potential OrbMol-v2. The lowest few of each spin were then relaxed in PBE0-D3(BJ), which also gave the harmonic vibrations. That used x2c-TZVPPall on C and H, and the energies' basis on other atoms.", "energies": "Single points on those structures, each with a search for lower electronic states, in x2c-TZVPPall (quadruple zeta from K on) with added diffuse functions, and with no counterpoise correction. Open shells are unrestricted, and so is a singlet where that lowers it. Each species has the spin that is lowest in ωB97M-V, which is the main method. ωB97M(2) is a double hybrid. Its second-order term can fail badly for a partly filled d shell, above all in the first row.", "CCSD(T)": "On restricted Hartree–Fock orbitals, in x2c-TZVPPall, plus MP2's change on going to x2c-QZVPPall with added diffuse functions. Hf to Hg instead have cc-pwCVTZ-PP and cc-pwCVQZ-PP, with core potentials. The valence is correlated, with any shells just under it, and the rest is frozen. It isn't extrapolated to a complete basis.", "thermal_terms": "An ideal gas at 1 bar, of rigid rotors with PBE0-D3(BJ)'s unscaled harmonic vibrations. The entropy of modes under about 100 cm⁻¹ is damped by Grimme's formula. Only one conformer counts, so entropies and free energies of floppy molecules are rough. All the methods share these terms, and the spin–orbit shift.", "charges_and_bond_orders": "Intrinsic charges and spin populations come from the DFT code's own form of intrinsic atomic orbitals, and bond orders are Wiberg–Mayer indices in similar orbitals.", "spin_orbit_coupling": "Its shift is that of self-consistent two-component PBE0, in a triple-zeta basis with spin–orbit core potentials on heavy atoms. A light degenerate radical has its first-order lowering instead, and a free F, Cl or Br atom has its hydride's shift plus that lowering (an atom's from the DFT code's built-in PBE atom)."}, "check_against_measurements": "This reaction counts as unchecked, as the check had too few cases like it. On 25 measured binding enthalpies of neutral ligands (mostly CO on transition metals, and amines and ethers on group 13), ωB97M-V is off by a mean of 13 kJ/mol (12%), and misses the marks that were set beforehand.", "check_of_the_search": "Of 139 random reactions that were searched again, with 2.5 times the effort and other random starts, 0 of 263 species and 2 of 32 saddles came out over 4 kJ/mol lower. The largest fall in a barrier was 41 kJ/mol (13%). The reaction enthalpies moved by a mean of 0.1 kJ/mol (0.04%). That leaves out 1 whose repeat hadn't ended.", "products_less_reactants": {"enthalpy_at_298_K_kJ_per_mol": {"ωB97M-V": 147.5, "PBE0-D3(BJ)": 160.4, "r²SCAN-D4": 167.3, "ωB97M(2)": 167.8, "CCSD(T)": 165.4}, "agreement": "The 5 values agree on its sign. They span 20 kJ/mol, or 14% of ωB97M-V's.", "its_parts_kJ_per_mol": {"ωB97M-V electronic energy": 153.4, "spin–orbit shift": 0.2, "PBE0-D3(BJ) zero-point energy": -3.9, "heating to 298 K": -2.2}, "PBE0-D3(BJ)_entropy_at_298_K_J_per_mol_K": 151, "ωB97M-V_Gibbs_energy_at_1_bar_kJ_per_mol": {"298 K": 103, "500 K": 69, "700 K": 36}, "D3(BJ)_dispersion's_part_of_PBE0's_value_kJ_per_mol": 13.2}, "the_broken_bond_in_PBE0-D3(BJ)": {"ligand": "PMe3", "distances_Å": {"Pd–P": 2.26}, "bond_order": 0.55, "relaxed_force_constant_N_per_m": 147, "ligand's_intrinsic_charge_e": 0.2, "ligand's_Bader_charge_e": 0.18, "electronic_energy_to_part_the_unrelaxed_fragments_kJ_per_mol": 173, "their_relaxation_afterwards_kJ_per_mol": {"the rest": -6, "the ligand": -1}}, "ceilings_on_the_rate": {"method": "A rough ceiling, as no path was searched: the equilibrium constant, times the rate at which the two products would rejoin if every collision of hard spheres 5 Å across did so, and at most kT/h. A barrier to rejoining, a change of spin or the need to line up makes the real rate lower, perhaps by powers of ten. It's the forward rate alone, in the high-pressure limit, so a small molecule at a reactor's pressure can be far slower, and a surface far faster. The rates aren't checked against measurements, and an error of 10 kJ/mol changes one 8-fold at 300 °C. The methods share their entropies, whose error can be tenfold too, and isn't in the spread.", "200 °C": {"log10_of_the_rate_per_s": {"ωB97M-V": 1.6, "PBE0-D3(BJ)": 0.2, "r²SCAN-D4": -0.6, "ωB97M(2)": -0.6, "CCSD(T)": -0.4}, "spread_across_methods_in_powers_of_ten": 2.2, "in_ωB97M-V": {"set_by": "the products' parting", "ΔH_kJ_per_mol": 145, "log10_of_the_prefactor_of_exp(−ΔH/RT)_per_s": 17.6}}, "300 °C": {"log10_of_the_rate_per_s": {"ωB97M-V": 4.5, "PBE0-D3(BJ)": 3.3, "r²SCAN-D4": 2.7, "ωB97M(2)": 2.6, "CCSD(T)": 2.9}, "spread_across_methods_in_powers_of_ten": 1.8, "in_ωB97M-V": {"set_by": "the products' parting", "ΔH_kJ_per_mol": 143, "log10_of_the_prefactor_of_exp(−ΔH/RT)_per_s": 17.5}}, "400 °C": {"log10_of_the_rate_per_s": {"ωB97M-V": 6.5, "PBE0-D3(BJ)": 5.5, "r²SCAN-D4": 5.0, "ωB97M(2)": 4.9, "CCSD(T)": 5.1}, "spread_across_methods_in_powers_of_ten": 1.6, "in_ωB97M-V": {"set_by": "the products' parting", "ΔH_kJ_per_mol": 142, "log10_of_the_prefactor_of_exp(−ΔH/RT)_per_s": 17.5}}}, "species": [{"species": "Pd(PMe3)2", "name": "bis(trimethylphosphine)palladium", "formula": "C6H18P2Pd", "spin": "singlet", "starts_relaxed": {"by the learned potential": 32, "by DFT, until clearly higher": 1}, "in_PBE0-D3(BJ)": {"bonds_to_the_centre": [{"ligand": "PMe3", "count": 2, "distances_Å": {"Pd–P": 2.26}, "bond_order": 0.55, "relaxed_force_constant_N_per_m": 147, "ligand's_intrinsic_charge_e": 0.2}], "angles_degrees": {"P–Pd–P": [180]}, "centre's_charge_e": {"intrinsic": -0.39, "Bader": -0.37}, "dipole_moment_D": 0.01, "highest_filled_level_eV": -4.62, "orbital_gap_eV": 4.43, "zero_point_energy_kJ_per_mol": 599.2, "entropy_at_298_K_J_per_mol_K": 531, "strongest_harmonic_infrared_bands_[cm⁻¹,km/mol]": [[326, 120], [676, 65], [955, 411], [3039, 165], [3132, 93]], "atoms_Å": "Pd 0.000 0.000 0.000; C -1.915 0.983 2.756; P -0.244 0.497 2.191; C 0.756 1.880 2.848; C 0.156 -0.818 3.399; H -2.615 0.173 2.547; H -2.241 1.862 2.200; H -1.928 1.205 3.826; H 0.518 2.790 2.297; H 1.814 1.663 2.698; H 0.567 2.042 3.913; H 0.005 -0.479 4.427; H -0.476 -1.686 3.209; H 1.194 -1.124 3.268; C -0.320 -2.135 -2.754; P 0.244 -0.487 -2.193; C -0.621 0.595 -3.389; C 1.943 -0.458 -2.872; H -0.159 -2.271 -3.826; H 0.222 -2.906 -2.206; H -1.381 -2.247 -2.530; H -0.441 0.279 -4.420; H -0.275 1.621 -3.260; H -1.691 0.574 -3.185; H 2.560 -1.174 -2.329; H 1.954 -0.704 -3.937; H 2.372 0.534 -2.725"}}, {"species": "Pd(PMe3)", "name": "(trimethylphosphine)palladium", "formula": "C3H9PPd", "spin": "singlet", "spins_tried": ["singlet", "triplet"], "starts_relaxed": {"by the learned potential": 38, "by DFT, until clearly higher": 3}, "in_PBE0-D3(BJ)": {"bonds_to_the_centre": [{"ligand": "PMe3", "count": 1, "distances_Å": {"Pd–P": 2.157}, "bond_order": 0.86, "relaxed_force_constant_N_per_m": 216, "ligand's_intrinsic_charge_e": 0.29}], "centre's_charge_e": {"intrinsic": -0.29, "Bader": -0.31}, "dipole_moment_D": 1.23, "highest_filled_level_eV": -4.93, "orbital_gap_eV": 3.95, "zero_point_energy_kJ_per_mol": 299.9, "entropy_at_298_K_J_per_mol_K": 367, "strongest_harmonic_infrared_bands_[cm⁻¹,km/mol]": [[953, 34], [964, 145], [1456, 31], [3038, 75], [3133, 33]], "atoms_Å": "Pd 0.000 0.000 0.000; C -0.551 3.348 -0.308; P 0.645 1.984 -0.546; C 2.107 2.658 0.323; C 1.130 2.258 -2.288; H -0.836 3.399 0.743; H -0.122 4.306 -0.614; H -1.448 3.149 -0.894; H 2.962 2.004 0.154; H 2.345 3.666 -0.028; H 1.909 2.686 1.395; H 1.438 3.294 -2.454; H 0.288 2.022 -2.939; H 1.952 1.590 -2.544"}}, {"species": "PMe3", "name": "trimethylphosphine", "formula": "C3H9P", "smiles": "CP(C)C", "spin": "singlet"}], "run_times": ["search over shapes, conformers and spins, with the learned potential OrbMol-v2, 3 runs (13 to 27 atoms): 17 to 105 s each on 4 vCPUs (AMD EPYC).", "PBE0-D3(BJ) relaxations and vibrations, in the DFT code (27 atoms): 223 s on 16 vCPUs (AMD EPYC).", "single points in four functionals, with PBE0's charges and bond orders, in the DFT code (27 atoms): 173 s on 16 vCPUs (AMD EPYC).", "PBE0-D3(BJ) relaxations and vibrations, in the DFT code (14 atoms): 400 s on 8 vCPUs (AMD EPYC).", "single points in four functionals, with PBE0's charges and bond orders, in the DFT code (14 atoms): 352 s on 8 vCPUs (AMD EPYC).", "PBE0-D3(BJ) relaxations and vibrations, in the DFT code (13 atoms): 23 s on 4 vCPUs (AMD EPYC).", "single points in four functionals, with PBE0's charges and bond orders, in the DFT code (13 atoms): 56 s on 4 vCPUs (AMD EPYC).", "PBE0 single points without and with spin–orbit coupling, in the DFT code (27 atoms): 39 s on 8 vCPUs (AMD EPYC).", "CCSD(T) in a triple-zeta basis, and MP2 in a quadruple-zeta one, in the DFT code (27 atoms): 46 s on one H200.", "PBE0 single points without and with spin–orbit coupling, in the DFT code, 2 runs (13 to 14 atoms): 5 to 26 s each on 4 vCPUs (AMD EPYC).", "CCSD(T) in a triple-zeta basis, and MP2 in a quadruple-zeta one, in the DFT code, 2 runs (13 to 14 atoms): 18 to 124 s each on 16 vCPUs (AMD EPYC).", "PBE0-D3(BJ) single points of the two unrelaxed fragments, in the DFT code (14 atoms): 34 s on 8 vCPUs (AMD EPYC)."]}